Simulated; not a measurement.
{"material": "I4/mcm W₅Si₃(100) on Cmcm TiSi₂(010)", "family": "joints between two conductors", "design": {"substrate": "TiSi2 Cmcm", "film": "W5Si3", "fit": 1}, "method": "One abrupt interface between two stoichiometric slabs in vacuum, at 0 K, with the film strained to the substrate. Indices are on the axes of each space group's standard setting. Each crystal was relaxed beforehand in r²SCAN+rVV10 in VASP. The learned potential PET-MAD ranked its faces and endings, and with D3 chose the arrangement, and but for magnetic metals and some other magnets set the film's thinning and inner displacements and each slab's far face, which DFT holds as they are. r²SCAN+rVV10 in our DFT code (PAW, 480 eV, dipole correction) relaxed up to 6 Å on each side of the interface, and the same atoms of each slab alone, for up to three pairs of endings. The values are those of the pair with the highest work of separation less the cost of its two cuts, which is the potential's less what the bare slabs gain in DFT.", "check_against_measurements": {"summary": "The works were compared with published values for 30 pairs. The 6 pairs of solid elements, whose values rest on estimated surface energies, were 0.27 J/m² off (root mean square), but the 24 of a metal on a carbide, nitride or boride, mostly measured as liquid drops and then raised by 28% (the median by which the solid metals' calculated surface energies exceed their liquids' measured surface tensions), were 1.3 J/m² too high on average, and their differences hardly beat predicting none (1.15 against 1.26 J/m²). The work functions of 41 faces, nearly all of elements, were 0.31 eV off, and 0.11 eV too low on average. Works between other compounds, and the distance, are unchecked. About a fifth of the library was added after this comparison: most of its magnets, ordered alloys and semimetals, every crystal of over 24 atoms, and those with Pr, Nd or a noble gas.", "properties": {"work of separation": {"bar": "missed, with an error in a change of 1.18 J/m², against a bar of 0.45 and 1.44 for predicting no change", "least_change_taken_as_resolved": "1.45 J/m²"}, "contact potential": {"bar": "missed, with an error in a change of 0.41 eV, against a bar of 0.30 and 0.82 for predicting no change", "least_change_taken_as_resolved": "0.45 eV"}}}, "warnings": ["Nothing tests how far the two crystals would react in time, or whether this interface could be grown. Other faces, endings or oxygen contents can give very different values."], "substrate": {"formula": "TiSi2", "space_group": "Cmcm", "lattice_lengths_A": [3.522, 13.501, 3.563], "face": "(010)", "cells_in_the_ending": 1, "outer_planes_before_relaxing": "Ti, Si at 0.6 Å, Si at 2.2 Å, Ti at 2.8 Å", "on_the_relaxed_bare_face": "each element's outermost atom lies at a depth of 0.0 Å for Si and 0.2 Å for Ti", "bare_work_function_eV": 3.94}, "film": {"formula": "W5Si3", "space_group": "I4/mcm", "lattice_lengths_A": [9.595, 9.595, 4.925], "face": "(100)", "cells_in_the_ending": 1, "outer_planes_before_relaxing": "W₂, Si₂ at 1.0 Å, W₂ at 1.9 Å, W₂Si₂ at 2.7 Å", "on_the_relaxed_bare_face": "each element's outermost atom lies at a depth of 0.0 Å for W and 0.5 Å for Si", "note": "The lattice lengths are the unstrained crystal's, and the bare levels the strained film's.", "bare_work_function_eV": 4.41}, "fit": "1 cell of W₅Si₃(100) on 4 of TiSi₂(010), with [001] along [10-1], in 50.2 Å² and 96 atoms; the film is strained by +4.6% and +1.6% in the plane and −1.9% along its normal", "values": {"work_of_separation_J_per_m2": 3.49, "shortest_distance_across_A": 2.45, "contact_potential_eV": 0.47}, "standard_errors": {"work_of_separation_J_per_m2": 0.04, "contact_potential_eV": 0.67, "shortest_distance_across_A": 0.04}, "definitions": {"work_of_separation_J_per_m2": "The energy to part the interface into two relaxed slabs, with the film still strained.", "shortest_distance_across_A": "The shortest distance between an atom of the substrate and one of the film.", "contact_potential_eV": "The film's work function less the substrate's, on the bare faces that join.", "standard_errors": "Rough allowances for tied endings, a field in a slab, charge in r²SCAN's bands or a semimetal's gap on the k-mesh. They aren't statistical, and leave out the method's own error."}, "search": ["the learned potential PET-MAD, with D3's dispersion, relaxed 30 placings of 3 pairs of endings, and has a work of separation of 3.74 J/m² for this one", "TiSi₂ ends, before relaxing and in one cell of its face, in Ti, Si at 0.6 Å, Si at 2.2 Å, Ti at 2.8 Å", "W₅Si₃ ends, before relaxing and in one cell of its face, in W₂, Si₂ at 1.0 Å, W₂ at 1.9 Å, W₂Si₂ at 2.7 Å"], "other_endings": ["in the same DFT with TiSi₂ ending in Si₂, Ti at 2.0 Å, Si at 2.6 Å, which ranks 0.06 J/m² behind: contact potential −0.88 eV and work of separation 3.41 J/m², with a bare work function of 5.28 eV for TiSi₂ and W–Si nearest across (its joined cell's furthest atom, of Si, moved 0.27 Å)", "in the same DFT with TiSi₂ ending in Si, Ti at 0.6 Å, Si₂ at 2.6 Å, which ranks 0.39 J/m² behind: contact potential +0.21 eV and work of separation 2.98 J/m², with a bare work function of 4.20 eV for TiSi₂ and Si–Si nearest across (its joined cell's furthest atom, of Si, moved 0.52 Å)", "another pair of endings ties with the first, in this ranking or in the potential's alone, so its values could have come first"], "bonding": "shortest distance across 2.45 Å (W–Si, the film's atom first); contacts within 1.17 times their covalent radii and 0.7 Å of both atoms' shortest: W–Si 4.0 per nm² at 2.45 Å, Si–Ti 4.0 per nm² at 2.60 Å, W–Ti 19.9 per nm² at 2.76–3.22 Å", "structure": {"cell_A": [[3.522, 3.563, 0.0], [-7.045, 7.127, 0.0], [0.0, 0.0, 40.32]], "symbols": "Si Si Ti Si Si Ti Si Si Ti Si Si Ti Si Si Ti Si Si Ti Si Si Ti Si Si Ti Si Si Ti Si Si Ti Si Si Ti Si Si Ti Si Si Ti Si Si Ti Si Si Ti Si Si Ti W W Si Si W W W W Si Si W W Si Si W W W W Si Si W W W W Si Si W W Si Si W W W W Si Si W W W W Si Si W W Si Si W W", "substrate_atoms": 48, "positions_from_the_learned_potential_A": [[-3.53, 4.46, 6.66], [-1.76, 6.24, 6.68], [-1.76, 4.46, 8.69], [-3.53, 6.24, 9.18], [-0.0, 4.45, 10.79], [-1.76, 6.24, 11.41], [-1.74, 4.45, 13.35], [-3.53, 6.25, 13.38], [-3.52, 4.46, 15.29], [-1.76, 6.24, 15.74], [-1.7, 4.47, 17.31], [-0.02, 6.3, 17.89], [-3.53, 8.02, 6.66], [-5.29, 6.24, 6.68], [-1.76, 8.02, 8.69], [-3.53, 9.8, 9.18], [-3.52, 4.45, 10.79], [-5.28, 6.24, 11.41], [-1.78, 8.03, 13.35], [-3.53, 9.82, 13.4], [-3.56, 8.07, 15.36], [-5.33, 6.32, 15.98], [-1.81, 8.0, 17.31], [-3.5, 6.17, 17.89], [-0.0, 0.89, 6.66], [1.76, 2.68, 6.68], [-5.29, 8.02, 8.69], [-0.0, 2.67, 9.18], [-3.52, 8.02, 10.79], [1.76, 2.67, 11.41], [-5.29, 8.03, 13.38], [-0.0, 2.68, 13.4], [0.0, 0.9, 15.4], [1.76, 2.67, 16.21], [-5.38, 8.0, 17.83], [-3.46, 9.64, 18.4], [-0.0, 4.46, 6.66], [-1.76, 2.68, 6.68], [1.76, 4.46, 8.69], [-0.0, 6.24, 9.18], [-0.0, 0.89, 10.79], [-1.76, 2.67, 11.41], [1.77, 4.46, 13.38], [0.01, 6.23, 13.38], [0.04, 4.41, 15.36], [-1.71, 2.59, 15.99], [1.86, 4.47, 17.83], [-0.05, 2.83, 18.4], [-3.1, 5.81, 33.66], [-0.43, 6.69, 33.65], [-2.16, 8.41, 33.06], [-1.38, 4.07, 33.07], [1.02, 5.21, 32.03], [-4.54, 7.26, 32.03], [-1.76, 6.23, 31.33], [-3.52, 4.45, 31.33], [1.76, 2.67, 31.63], [-0.01, 0.89, 31.65], [-2.84, 9.11, 30.74], [-0.68, 3.37, 30.74], [0.31, 5.92, 29.76], [-3.84, 6.54, 29.76], [2.15, 4.07, 29.35], [-5.67, 8.4, 29.35], [-2.07, 4.77, 28.79], [-1.45, 7.7, 28.79], [-0.29, 2.96, 28.28], [-3.24, 9.5, 28.29], [-4.21, 6.93, 27.39], [0.69, 5.54, 27.38], [-0.0, 0.89, 26.7], [1.76, 2.67, 26.7], [-3.52, 4.45, 26.69], [-1.76, 6.24, 26.7], [-1.07, 3.76, 26.01], [-2.45, 8.71, 26.01], [-5.01, 7.74, 25.1], [1.49, 4.73, 25.11], [-3.23, 5.94, 24.62], [-0.29, 6.53, 24.62], [-3.94, 10.17, 24.0], [0.4, 2.3, 24.01], [-2.1, 8.33, 23.64], [-1.45, 4.13, 23.64], [1.1, 5.12, 22.68], [-4.64, 7.35, 22.67], [-1.77, 6.23, 22.12], [-3.53, 4.45, 22.12], [1.76, 2.67, 21.65], [-0.01, 0.89, 21.71], [-2.83, 9.09, 21.38], [-0.71, 3.37, 21.38], [0.33, 5.87, 20.41], [-3.87, 6.56, 20.41], [-2.09, 4.75, 19.71], [-1.46, 7.7, 19.71]], "relaxed_positions_A": [[-3.53, 4.46, 6.66], [-1.76, 6.24, 6.68], [-1.76, 4.46, 8.69], [-3.53, 6.24, 9.18], [-0.0, 4.45, 10.79], [-1.76, 6.24, 11.41], [-1.75, 4.44, 13.37], [-3.53, 6.24, 13.39], [-3.52, 4.45, 15.33], [-1.76, 6.24, 15.84], [-1.74, 4.46, 17.38], [-0.03, 6.27, 17.98], [-3.53, 8.02, 6.66], [-5.29, 6.24, 6.68], [-1.76, 8.02, 8.69], [-3.53, 9.8, 9.18], [-3.52, 4.45, 10.79], [-5.28, 6.24, 11.41], [-1.77, 8.03, 13.37], [-3.53, 9.8, 13.42], [-3.54, 8.05, 15.38], [-5.31, 6.32, 16.05], [-1.78, 8.01, 17.38], [-3.49, 6.2, 17.98], [-0.0, 0.89, 6.66], [1.76, 2.68, 6.68], [-5.29, 8.02, 8.69], [-0.0, 2.67, 9.18], [-3.52, 8.02, 10.79], [1.76, 2.67, 11.41], [-5.29, 8.02, 13.4], [0.01, 2.67, 13.42], [0.0, 0.89, 15.42], [1.76, 2.67, 16.21], [-5.34, 8.03, 17.83], [-3.43, 9.68, 18.38], [-0.0, 4.46, 6.66], [-1.76, 2.68, 6.68], [1.76, 4.46, 8.69], [-0.0, 6.24, 9.18], [-0.0, 0.89, 10.79], [-1.76, 2.67, 11.41], [1.77, 4.45, 13.4], [0.01, 6.23, 13.39], [0.02, 4.42, 15.38], [-1.73, 2.59, 16.05], [1.83, 4.44, 17.83], [-0.08, 2.79, 18.38], [-3.1, 5.81, 33.76], [-0.43, 6.68, 33.75], [-2.17, 8.41, 33.16], [-1.38, 4.07, 33.17], [1.01, 5.21, 32.13], [-4.55, 7.26, 32.13], [-1.76, 6.23, 31.43], [-3.52, 4.45, 31.43], [1.76, 2.67, 31.73], [-0.01, 0.89, 31.75], [-2.85, 9.11, 30.84], [-0.68, 3.36, 30.84], [0.31, 5.92, 29.86], [-3.84, 6.54, 29.86], [2.14, 4.07, 29.45], [-5.68, 8.4, 29.45], [-2.07, 4.77, 28.89], [-1.45, 7.7, 28.89], [-0.29, 2.96, 28.38], [-3.24, 9.5, 28.39], [-4.22, 6.93, 27.49], [0.69, 5.54, 27.48], [-0.01, 0.89, 26.8], [1.76, 2.67, 26.8], [-3.53, 4.45, 26.79], [-1.77, 6.23, 26.8], [-1.07, 3.76, 26.11], [-2.46, 8.71, 26.11], [-4.99, 7.72, 25.22], [1.46, 4.74, 25.22], [-3.22, 5.93, 24.7], [-0.31, 6.54, 24.7], [-3.93, 10.2, 24.16], [0.4, 2.27, 24.17], [-2.09, 8.34, 23.72], [-1.44, 4.12, 23.73], [1.1, 5.11, 22.78], [-4.63, 7.36, 22.78], [-1.76, 6.23, 22.21], [-3.53, 4.45, 22.21], [1.76, 2.67, 21.78], [-0.0, 0.89, 21.81], [-2.84, 9.1, 21.49], [-0.69, 3.36, 21.49], [0.31, 5.93, 20.53], [-3.84, 6.54, 20.53], [-2.03, 4.73, 19.8], [-1.5, 7.73, 19.8]], "largest_force_eV_per_A": 0.05}, "run_times": ["structure search with the learned potential PET-MAD and D3 (96 atoms): 151 s on 16 vCPUs (Intel Xeon).", "r²SCAN+rVV10 relaxation of a slab in our DFT code, 7 runs (48 to 96 atoms): 34 to 368 s each on 16 vCPUs (AMD EPYC, Intel Xeon).", "r²SCAN+rVV10 single point of a slab in our DFT code, 7 runs (48 to 96 atoms): 23 to 207 s each on 16 vCPUs (AMD EPYC, Intel Xeon)."]}